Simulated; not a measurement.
{"material": "amorphous SiO₂/largely crystalline HfO₂ with an oxide layer of 50% La and 50% W, at 10.9×10¹⁴ cations/cm²", "family": "thinner and thicker dipole layers between amorphous silica and largely crystalline hafnia", "design": {"dopant": "W", "codopant": "La", "share": 50, "cations": 12}, "added_cations_1e14_per_cm2": {"La": 5.44, "W": 5.44}, "method": "Learned potentials made this structure. NEP89 quenched the two films, and PET-MAD relaxed them, and then, with every mass set to 25 u, melted the middle of the stack at 5000 K, held it at 3200 K for 4.5 ps, cooled it to 1400 K in 9 ps and then to 100 K, and relaxed it. r²SCAN at 500 eV (PAW, Γ point, dipole correction) then relaxed it for up to 12 steps, towards 0.12 eV/Å. Atoms tagged 0 stayed where the potentials put them, and those tagged 2 moved as one body. The undoped stacks' and crystalline oxides' values were calculated beforehand in the DFT code, with the same PAW files. A threshold shift is the vacuum step of a blank, which is the same stack with a layer of HfO₂, less this stack's. The blank's layer has as many cations as this one. What HSE06 adds to the blank is taken from a blank with eight. No cell was tested for whether bonds still join the silica to the hafnia.", "check_against_measurements": "At this dose the method failed its check. With La, Al and Y, mean shifts from the blank were 0.37 V off, where predicting no shift gives 0.29, though the three came out in the measured order. From the stack with no layer, which wasn't the check's zero, they were 0.20 V off. The measured values were interpolated or scaled from other doses, and the other elements and quantities are unchecked at this one. Measured with La alone, in other stacks: −55 mV for each 10¹⁴/cm² (Suarez-Segovia et al., IEEE Electron Device Letters), and −0.35 V from a cap of unknown dose (Sato et al., VLSI Symposium 2008). No measured shift was compared for W.", "limits": "There is no silicon channel, gate metal or fixed charge, and the layer was put at the interface by hand. The potentials have no explicit long-range electrostatics. PET-MAD's energies favour large dipoles more than r²SCAN's do, so it probably exaggerates differences between layers. The slab's free faces can set its gap. The melt's height is fixed by an assumed volume for each oxide, which the added thickness mostly repeats.", "note": "This is one small glass. Its step scatters from glass to glass by 0.6 to 1.2 V, depending on the layer, so only the mean of many is a prediction. A state's shares are as the DFT code divides it among the atoms, and another division would give other shares.", "zero_of_the_shifts": "The blank only adds HfO₂ to HfO₂, which should shift nothing, yet its vacuum step lies 0.41 ± 0.05 V from that of the stack with no layer, for an unknown cause. So the zero of these shifts is unsure by about that much, and those from the blank were mostly more negative than the measured ones.", "threshold_shift_of_all_cells_V": {"mean": -0.725, "standard_error": 0.071, "cells": 125, "mean_from_the_stack_with_no_layer": -0.318}, "r2SCAN": {"vacuum_step_hafnia_less_silica_eV": -1.183, "slab_gap_eV": 3.358, "highest_filled_state_shares": {"O": 0.94, "Si": 0.03, "Hf": 0.0, "W": 0.0, "La": 0.02}, "lowest_empty_state_shares": {"O": 0.38, "Si": 0.0, "Hf": 0.04, "W": 0.54, "La": 0.04}, "threshold_shift_V": -0.56, "largest_force_left_eV_per_angstrom": 0.037, "dopants": {"La": {"effective_coordination_number": 5.62, "oxygen_bond_angstrom": 2.435, "share_of_its_oxygens_on_Si": 0.29, "share_of_its_oxygens_on_Hf": 0.35}, "W": {"effective_coordination_number": 4.32, "oxygen_bond_angstrom": 1.821, "share_of_its_oxygens_on_Si": 0.11, "share_of_its_oxygens_on_Hf": 0.44}}, "Si_O_Si_bridges": 43, "oxygens_on_one_Si": 10, "O_O_bonds": 0}, "structure_from_the_learned_potentials": {"cell_angstrom": [10.5, 10.5, 32.0], "elements": "O O O O Si O O Si Si Si O O Si O O O O Si Si O O O O O Si Si O Si O O O O O Si Si Si O Si Si Si Si O O O O O O Si O O O O O O O O O O Si Si Si O O Si O O Si O O O Si O O O O O Hf O O Hf O O O O Hf O O O O O O O Hf O Hf O Hf O O Hf O O Hf Hf Hf Hf O Hf Hf O O Hf O O Hf O O O O O O Hf Hf O Hf O O O O O Hf Hf Hf O O Hf O Hf O O Hf O O O W La O La La O O O O O O W La O O O W O O W La O W O O O O O O O O O O W O O O O La", "tags": "101101000001100010010001011001010111111110001101100101011110111010010001211112222122122111112211122211121112211212122121211121121212222212211222111111111111111111111111111111111111111", "positions_angstrom": [[2.362, 3.454, 14.122], [8.428, 9.501, 7.37], [1.29, 2.439, 9.513], [10.143, 6.129, 12.533], [6.46, 1.243, 5.894], [6.227, 4.004, 12.066], [7.334, 5.438, 5.61], [0.918, 10.482, 6.408], [5.293, 10.36, 8.138], [8.407, 6.592, 6.069], [3.147, 2.494, 5.977], [8.789, 4.075, 11.508], [4.964, 4.98, 11.686], [2.041, 4.934, 5.947], [6.105, 4.55, 7.86], [6.341, 0.931, 7.486], [5.298, 0.066, 9.754], [0.314, 2.493, 8.22], [7.405, 8.448, 8.066], [1.462, 10.382, 10.103], [0.814, 1.424, 7.13], [8.409, 8.034, 5.238], [5.873, 8.886, 7.677], [4.893, 5.226, 10.062], [0.693, 5.272, 6.814], [5.849, 1.472, 10.453], [6.71, 10.022, 13.134], [3.574, 0.929, 6.022], [9.287, 2.164, 8.614], [5.216, 2.685, 9.598], [3.861, 0.274, 7.498], [10.412, 9.319, 15.667], [2.281, 0.068, 5.51], [0.406, 9.531, 9.157], [7.607, 2.16, 15.015], [10.182, 4.864, 11.51], [4.095, 0.235, 13.877], [0.813, 6.571, 9.553], [8.989, 1.211, 9.904], [7.698, 4.035, 12.714], [8.77, 6.719, 13.223], [7.872, 6.982, 7.561], [10.147, 10.115, 5.459], [5.003, 0.852, 5.224], [4.123, 0.934, 19.069], [0.175, 8.033, 9.657], [0.218, 3.897, 7.479], [5.567, 0.649, 13.422], [2.16, 1.807, 11.934], [9.927, 5.966, 6.044], [1.153, 6.205, 8.042], [7.863, 5.42, 13.558], [7.592, 0.254, 5.233], [2.081, 3.891, 16.933], [3.555, 4.084, 7.987], [7.481, 1.37, 10.405], [3.624, 4.098, 11.978], [5.379, 1.425, 11.972], [1.167, 1.362, 10.739], [6.264, 4.364, 6.228], [2.317, 3.346, 12.495], [9.488, 10.248, 9.446], [10.319, 5.396, 10.006], [4.898, 4.13, 8.901], [10.062, 1.43, 11.175], [6.743, 2.852, 5.779], [3.355, 4.049, 6.362], [0.959, 4.031, 11.974], [0.94, 9.397, 7.612], [4.732, 4.597, 5.673], [8.635, 9.6, 5.761], [7.345, 8.426, 9.658], [4.438, 9.532, 24.961], [7.92, 2.881, 20.866], [10.07, 7.614, 19.618], [0.902, 8.039, 21.889], [8.569, 8.8, 18.86], [7.207, 0.786, 26.721], [1.909, 9.53, 24.755], [0.667, 2.532, 26.343], [7.207, 7.788, 26.732], [6.607, 1.653, 18.187], [7.207, 4.281, 26.727], [4.764, 4.286, 26.769], [9.504, 7.433, 21.532], [4.764, 7.78, 26.772], [4.442, 2.534, 24.956], [4.591, 2.99, 16.597], [3.076, 7.764, 23.171], [0.398, 3.05, 21.44], [5.635, 4.266, 22.818], [0.795, 8.747, 12.673], [5.912, 2.533, 26.35], [9.686, 9.532, 24.964], [7.328, 9.676, 22.61], [6.985, 7.345, 19.252], [1.648, 2.214, 22.678], [4.765, 0.785, 26.772], [7.158, 6.041, 24.772], [5.911, 9.532, 26.353], [2.593, 5.85, 20.837], [6.957, 9.513, 17.888], [9.345, 4.225, 21.281], [0.662, 6.033, 26.346], [6.863, 2.489, 22.507], [4.258, 0.781, 21.083], [8.934, 7.381, 17.288], [3.324, 7.782, 25.241], [5.906, 6.033, 26.353], [9.723, 10.135, 18.015], [4.745, 0.007, 16.659], [8.571, 7.784, 25.254], [8.404, 9.2, 20.901], [7.157, 9.534, 24.768], [1.891, 6.18, 22.63], [4.441, 6.034, 24.953], [10.019, 4.286, 26.774], [10.479, 5.726, 22.238], [1.96, 7.786, 26.719], [5.312, 2.588, 21.054], [9.687, 6.036, 24.96], [4.106, 4.211, 21.276], [1.996, 9.563, 22.658], [3.241, 0.771, 23.061], [3.327, 4.284, 25.238], [0.674, 0.523, 22.608], [2.871, 4.297, 22.99], [1.914, 2.535, 24.755], [8.196, 4.248, 23.121], [1.96, 4.28, 26.712], [6.761, 5.913, 22.663], [3.329, 0.783, 25.238], [8.575, 4.285, 25.252], [10.02, 0.784, 26.772], [9.69, 2.536, 24.96], [0.666, 9.53, 26.345], [9.902, 2.304, 17.403], [8.577, 0.784, 25.25], [1.96, 0.78, 26.709], [2.872, 9.696, 20.867], [2.071, 5.07, 15.337], [1.911, 6.039, 24.759], [10.018, 7.781, 26.776], [7.162, 2.538, 24.766], [4.279, 4.465, 17.472], [1.29, 2.99, 19.001], [8.255, 0.875, 23.128], [3.106, 1.359, 15.515], [1.928, 7.877, 19.528], [5.328, 5.916, 20.968], [3.593, 4.12, 19.144], [7.636, 3.347, 16.052], [8.573, 0.877, 15.39], [5.523, 9.611, 20.038], [0.255, 5.846, 15.55], [10.434, 0.776, 16.641], [7.887, 3.643, 18.224], [8.122, 2.717, 13.54], [1.555, 0.831, 17.462], [3.724, 5.759, 16.272], [2.104, 7.62, 12.34], [1.258, 7.606, 17.229], [5.109, 6.406, 12.333], [5.564, 7.677, 20.192], [6.01, 8.353, 11.454], [3.477, 8.625, 12.068], [5.595, 0.219, 18.174], [6.103, 1.645, 14.612], [6.031, 7.971, 22.07], [9.179, 7.573, 14.532], [0.702, 1.129, 15.034], [8.106, 5.968, 21.173], [5.881, 5.002, 17.952], [5.881, 0.529, 22.33], [4.184, 7.462, 19.091], [8.359, 7.824, 23.175], [2.821, 2.382, 21.028], [10.298, 7.535, 16.197], [8.138, 7.883, 12.339], [2.341, 6.55, 13.767], [1.985, 6.648, 10.719], [9.875, 4.328, 19.33], [9.117, 9.86, 13.573]]}, "structure_after_r2SCAN": {"cell_angstrom": [10.5, 10.5, 32.0], "elements": "O O O O Si O O Si Si Si O O Si O O O O Si Si O O O O O Si Si O Si O O O O O Si Si Si O Si Si Si Si O O O O O O Si O O O O O O O O O O Si Si Si O O Si O O Si O O O Si O O O O O Hf O O Hf O O O O Hf O O O O O O O Hf O Hf O Hf O O Hf O O Hf Hf Hf Hf O Hf Hf O O Hf O O Hf O O O O O O Hf Hf O Hf O O O O O Hf Hf Hf O O Hf O Hf O O Hf O O O W La O La La O O O O O O W La O O O W O O W La O W O O O O O O O O O O W O O O O La", "tags": "101101000001100010010001011001010111111110001101100101011110111010010001211112222122122111112211122211121112211212122121211121121212222212211222111111111111111111111111111111111111111", "positions_angstrom": [[2.261, 3.442, 14.154], [8.428, 9.501, 7.37], [1.284, 2.437, 9.515], [10.066, 6.148, 12.552], [6.46, 1.243, 5.894], [6.183, 3.996, 12.077], [7.334, 5.438, 5.61], [0.918, 10.482, 6.408], [5.293, 10.36, 8.138], [8.407, 6.592, 6.069], [3.147, 2.494, 5.977], [8.752, 4.058, 11.562], [4.916, 4.964, 11.702], [2.041, 4.934, 5.947], [6.105, 4.55, 7.86], [6.341, 0.931, 7.486], [5.282, 0.065, 9.752], [0.314, 2.493, 8.22], [7.405, 8.448, 8.066], [1.429, 10.376, 10.116], [0.814, 1.424, 7.13], [8.409, 8.034, 5.238], [5.873, 8.886, 7.677], [4.858, 5.211, 10.076], [0.693, 5.272, 6.814], [5.824, 1.47, 10.458], [6.573, 10.032, 13.167], [3.574, 0.929, 6.022], [9.287, 2.164, 8.614], [5.212, 2.681, 9.587], [3.861, 0.274, 7.498], [10.234, 9.341, 15.754], [2.281, 0.068, 5.51], [0.378, 9.533, 9.153], [7.432, 2.172, 15.069], [10.126, 4.88, 11.53], [3.943, 0.291, 13.871], [0.771, 6.57, 9.554], [8.968, 1.216, 9.902], [7.641, 4.034, 12.752], [8.7, 6.728, 13.26], [7.872, 6.982, 7.561], [10.147, 10.115, 5.459], [5.003, 0.852, 5.224], [3.833, 0.836, 19.192], [0.122, 8.03, 9.627], [0.218, 3.897, 7.479], [5.43, 0.669, 13.431], [2.099, 1.821, 11.956], [9.927, 5.966, 6.044], [1.153, 6.205, 8.042], [7.792, 5.43, 13.577], [7.592, 0.254, 5.233], [1.842, 3.883, 16.999], [3.555, 4.084, 7.987], [7.458, 1.367, 10.408], [3.579, 4.084, 12.009], [5.314, 1.429, 11.963], [1.138, 1.363, 10.742], [6.264, 4.364, 6.228], [2.257, 3.357, 12.524], [9.462, 10.253, 9.44], [10.264, 5.407, 10.019], [4.898, 4.13, 8.901], [10.034, 1.444, 11.168], [6.743, 2.852, 5.779], [3.355, 4.049, 6.362], [0.921, 4.071, 11.987], [0.94, 9.397, 7.612], [4.732, 4.597, 5.673], [8.635, 9.6, 5.761], [7.331, 8.433, 9.657], [4.018, 9.425, 25.114], [7.568, 2.761, 21.022], [9.719, 7.539, 19.743], [0.521, 7.937, 22.038], [8.262, 8.753, 18.957], [6.787, 0.679, 26.874], [1.489, 9.423, 24.908], [0.247, 2.425, 26.497], [6.786, 7.681, 26.886], [6.31, 1.531, 18.272], [6.786, 4.174, 26.88], [4.343, 4.179, 26.923], [9.124, 7.338, 21.647], [4.343, 7.673, 26.925], [4.022, 2.427, 25.109], [4.315, 2.897, 16.737], [2.677, 7.659, 23.331], [0.055, 2.986, 21.609], [5.257, 4.167, 22.97], [0.721, 8.745, 12.735], [5.492, 2.426, 26.503], [9.265, 9.425, 25.117], [6.969, 9.566, 22.74], [6.687, 7.254, 19.367], [1.297, 2.115, 22.814], [4.344, 0.678, 26.925], [6.738, 5.934, 24.925], [5.49, 9.425, 26.506], [2.234, 5.732, 21.007], [6.617, 9.386, 17.993], [8.982, 4.116, 21.434], [0.241, 5.926, 26.499], [6.488, 2.384, 22.644], [3.898, 0.68, 21.2], [8.698, 7.397, 17.339], [2.903, 7.676, 25.394], [5.486, 5.926, 26.506], [9.375, 10.119, 18.08], [4.422, -0.089, 16.744], [8.15, 7.677, 25.408], [8.045, 9.121, 21.02], [6.736, 9.427, 24.921], [1.497, 6.067, 22.789], [4.02, 5.928, 25.106], [9.599, 4.179, 26.928], [10.094, 5.639, 22.386], [1.54, 7.679, 26.872], [4.943, 2.488, 21.212], [9.266, 5.929, 25.113], [3.754, 4.128, 21.426], [1.618, 9.463, 22.806], [2.872, 0.663, 23.206], [2.906, 4.177, 25.391], [0.312, 0.432, 22.744], [2.494, 4.188, 23.15], [1.493, 2.428, 24.908], [7.812, 4.143, 23.268], [1.54, 4.173, 26.865], [6.399, 5.81, 22.796], [2.908, 0.676, 25.392], [8.154, 4.178, 25.406], [9.6, 0.677, 26.926], [9.269, 2.429, 25.114], [0.245, 9.423, 26.498], [9.633, 2.297, 17.517], [8.157, 0.677, 25.403], [1.54, 0.674, 26.862], [2.507, 9.596, 21.014], [1.913, 5.045, 15.388], [1.49, 5.932, 24.912], [9.597, 7.674, 26.93], [6.742, 2.432, 24.919], [3.988, 4.384, 17.597], [0.978, 2.982, 19.115], [7.862, 0.767, 23.285], [2.876, 1.298, 15.534], [1.604, 7.778, 19.704], [5.008, 5.8, 21.103], [3.262, 4.06, 19.265], [7.407, 3.338, 16.129], [8.364, 0.874, 15.48], [5.172, 9.479, 20.127], [0.143, 5.898, 15.658], [10.18, 0.766, 16.749], [7.589, 3.538, 18.323], [8.025, 2.736, 13.624], [1.284, 0.82, 17.586], [3.533, 5.699, 16.364], [2.022, 7.612, 12.389], [1.007, 7.684, 17.403], [5.057, 6.394, 12.341], [5.25, 7.565, 20.299], [5.964, 8.33, 11.463], [3.42, 8.597, 12.155], [5.276, 0.11, 18.263], [5.943, 1.673, 14.618], [5.672, 7.869, 22.184], [9.066, 7.573, 14.587], [0.464, 1.147, 15.141], [7.745, 5.861, 21.306], [5.587, 4.891, 18.12], [5.516, 0.402, 22.432], [3.856, 7.295, 19.225], [7.983, 7.718, 23.312], [2.459, 2.275, 21.144], [10.107, 7.563, 16.302], [8.072, 7.903, 12.382], [2.24, 6.513, 13.802], [1.922, 6.677, 10.739], [9.533, 4.253, 19.496], [8.985, 9.864, 13.66]]}, "run_times": ["melt and quench of 2 cells with the learned potential PET-MAD, 64 runs (183 atoms): 2,870 to 6,989 s each on 4 vCPUs (AMD EPYC, Intel Xeon).", "r²SCAN relaxation, 127 runs (183 atoms): 169 to 1,057 s each on 16 vCPUs (AMD EPYC, Intel Xeon).", "HSE06 single point, 3 runs (183 atoms): 567 to 1,254 s each on 16 vCPUs (AMD EPYC, Intel Xeon)."]}